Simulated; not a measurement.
{"formula": "Ag2BeSiSe4", "space_group": "I-4", "property": "Seebeck coefficient against doping and temperature", "of": {"carriers": "holes"}, "method": {"name": "Boltzmann equation at a constant relaxation time, on HSE06's bands with spin–orbit coupling, as our own script fitted them to its levels and r²SCAN's", "program": "The DFT code and BoltzTraP2 26.3.1", "known_error": "In our only tests with gaps over 1 eV in r²SCAN, on three oxides and TiCoSb, whose gaps reach 2.2 eV, it fell short of all 14 measured coefficients, typically by a third."}, "notes": ["BoltzTraP2 interpolated the bands from 326 k-points that symmetry leaves distinct, and misses further points near the edges by about 2 meV.", "Each mass is that of one parabolic band with as many holes and the same conductivity or Seebeck coefficient.", "The values without an axis are for grains of all orientations side by side.", "While one sign of carrier conducts, the coefficient depends on how the relaxation time changes with energy, and not on its length. The second set of values has scattering in proportion to the density of states, which in doped crystals missed measurements by more, nearly always falling short, and sometimes had the wrong sign.", "Doping only moves the Fermi level in the static crystal's bands, which is crude at 10²¹ per cm³. Phonon drag and polarons are left out, and whether the crystal can be so doped or so heated isn't calculated.", "The remaining notes are on the crystal's structure and ground state.", "r²SCAN puts Cu's and Ag's filled d levels too high, so such a compound's gap is typically 0.6 to 1.1 eV too narrow, and can close."], "caution": "Some of these results are doubtful; see the notes after them.", "structure": {"cell": {"a": 5.907, "c": 10.243}, "sites": [["Ag", "2a", 0, 0, 0], ["Ag", "2c", 0, 0.5, 0.25], ["Be", "2b", 0, 0, 0.5], ["Si", "2d", 0, 0.5, 0.75], ["Se", "8g", 0.1946, 0.2484, 0.6219]], "relaxed_in": "r²SCAN", "starting_structure": "a calculated one from the Alexandria database"}, "values": {"net_doping_per_cm3": [1e+18, 1e+19, 1e+20, 1e+21], "seebeck_coefficient_microvolt_per_K": {"300 K": [544, 357, 220, 102], "600 K": [721, 524, 332, 158], "900 K": [774, 576, 379, 188]}, "seebeck_coefficient_with_scattering_by_density_of_states_microvolt_per_K": {"300 K": [391, 199, 47, 30], "600 K": [556, 359, 174, 65], "900 K": [651, 453, 261, 109]}, "seebeck_coefficient_by_axis_microvolt_per_K": {"a": {"300 K": [575, 386, 236, 106], "600 K": [732, 534, 341, 161], "900 K": [780, 581, 384, 191]}, "c": {"300 K": [495, 310, 184, 90], "600 K": [692, 495, 307, 147], "900 K": [758, 560, 364, 179]}}, "conductivity_over_relaxation_time_1e18_per_ohm_m_s": {"300 K": [0.038, 0.37, 3.2, 24], "600 K": [0.025, 0.24, 2.4, 20], "900 K": [0.019, 0.19, 1.9, 17]}, "conductivity_over_relaxation_time_by_axis_1e18_per_ohm_m_s": {"a": {"300 K": [0.035, 0.34, 3.3, 28], "600 K": [0.027, 0.27, 2.6, 23], "900 K": [0.022, 0.22, 2.1, 19]}, "c": {"300 K": [0.043, 0.41, 3.0, 17], "600 K": [0.02, 0.2, 1.9, 14], "900 K": [0.014, 0.14, 1.4, 12]}}, "fermi_level_below_the_valence_band_top_eV": {"300 K": [-0.08, -0.02, 0.05, 0.15], "600 K": [-0.27, -0.15, -0.02, 0.12], "900 K": [-0.48, -0.3, -0.12, 0.08]}, "conductivity_mass_in_electron_masses": {"300 K": [0.75, 0.77, 0.88, 1.2], "600 K": [1.1, 1.2, 1.2, 1.4], "900 K": [1.5, 1.5, 1.5, 1.7]}, "seebeck_mass_in_electron_masses": {"300 K": [1.5, 1.6, 2.5, 3.7], "600 K": [2.9, 2.9, 3.0, 3.3], "900 K": [2.9, 2.9, 2.9, 2.9]}, "highest_power_factor_over_relaxation_time_1e10_W_per_m_K2_s": {"300 K": 27, "600 K": 50, "900 K": 60}, "doping_at_that_power_factor_per_cm3": {"300 K": 6e+20, "600 K": 9e+20, "900 K": 1e+21}, "seebeck_coefficient_at_that_power_factor_microvolt_per_K": {"300 K": 127, "600 K": 166, "900 K": 188}, "gap_of_these_bands_eV": 2.38}, "ground_state": {"method": "r²SCAN", "program": "dft", "energy_above_hull_meV_per_atom": 17, "magnetic_order": "none"}, "notes_on_the_results": {"notes": ["The bands are r²SCAN's, corrected by a fit to HSE06's own levels at 36 k-points. Near the edges the fit misses a point that is left out of it by about 2 meV, on average.", "The bands have a gap of 2.38 eV, against a gap of 1.85 eV in r²SCAN with spin–orbit coupling.", "Within 0.3 eV of their top, the valence bands have maxima at Γ (one valley), at a point near k = (0.61, 0.03, 0) (4 valleys, in one spin–orbit branch, 0.08 eV lower), at a point near k = (0.61, 0.03, 0) (4 valleys, in one spin–orbit branch, 0.10 eV lower) and at Γ (one valley, 0.27 eV lower). Here k is in the reciprocal axes of the conventional cell. Valleys with a barrier of under 15 meV between them count as one. Where the coupling parts the spins, a valley that is named for a point may lie beside it.", "The highest power factor is sought among the dopings of 10¹⁷ to 10²¹ per cm³ that give the coefficient the carriers' own sign, and leave the Fermi level within 0.5 eV of the gap. At 900 K it is still rising at one of those limits."]}, "run_times": {"this_property": ["r²SCAN+SOC single point with band energies, 5 runs (8 atoms, 4×4×4 k-mesh): from 15 s (bands at 39 k-points) to 38 s (bands at 138 k-points) on 16 vCPUs (AMD EPYC), summing to 1.9 min.", "r²SCAN+SOC single point with band energies, 2 runs (8 atoms, 4×4×4 k-mesh): 14 s (bands at 3 k-points) and 19 s (bands at 6 k-points) on 4 vCPUs (AMD EPYC).", "Gaussian-process model of a hybrid's correction to the bands, 3 runs: 2 s each on 4 vCPUs (AMD EPYC), summing to 6 s.", "HSE06+SOC single point with band energies, 2 runs (8 atoms, 3×3×3 k-mesh, light settings): 85 s (bands at 12 k-points) and 2.0 min (bands at 18 k-points) on 16 vCPUs (AMD EPYC).", "BoltzTraP2, band interpolation and Boltzmann transport (8 atoms, 12 bands, 326 irreducible k-points): 19 s on 4 vCPUs (AMD EPYC).", "BoltzTraP2, band interpolation and search for valleys (8 atoms, 12 bands, 326 irreducible k-points): 15 s on 4 vCPUs (AMD EPYC).", "Together these used 89 vCPU-minutes."]}}